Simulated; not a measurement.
{"fragment": "CH3CHCHC(CH3)O", "formula": "C5H8O", "face": "θ-CuAl₂(001)", "about": "Part of a network of reactions for the thermal atomic layer deposition of CuAl2 on itself. The slab was cut from the crystal at rev-vdW-DF2's lattice (a = 6.044, c = 4.870 Å), and is 7.1 Å thick, with its lowest 55% of atoms held and Al outermost. In rev-vdW-DF2 it had the lowest surface energy of 29 endings of 9 low-index faces that aren't polar, each in its smallest cell, at chemical potentials midway between those of the film's equilibria with its two neighbouring solids. In rev-vdW-DF2's tests of this slab with Cl, CO and an adatom, a finer k-mesh than the energies' moved an energy of adsorption by up to 0.07 eV (5.8%), a wider cell (where the site was the same) by 0.02 eV (1.8%), and more held layers by 0.10 eV (8.0%), where the percentages are of those energies' mean size. The film is taken to be this form of the crystal, though it may grow in another, or be amorphous.", "method": "Plane-wave PAW DFT. rev-vdW-DF2 made the structures and vibrations, from starts that learned potentials proposed, and r²SCAN+rVV10, optB88-vdW and RPBE are single points on those structures. optB88-vdW is close kin to rev-vdW-DF2, so their agreement shows little, and RPBE has no dispersion, so it binds large fragments too weakly. A star marks what is adsorbed. Each fragment is alone in its cell on a clean face, where a film that grows is crowded and rough. Energies are electronic, with no zero-point energy unless they say so. The slab is Al64Cu24, with its lowest 48 atoms held, in a cell of 1.46 nm² by 25 Å, with a dipole correction. Its k-mesh is 3×3 for structures and 3×3 for energies, which are extrapolated from a Gaussian smearing of 0.2 eV. Each energy had a search for lower electronic states. rev-vdW-DF2's also tested for a magnet, and the other methods have spin only where it found one. Free molecules and solids were relaxed in rev-vdW-DF2 too, in cells and meshes of their own, and each method has one cutoff for them and the slab. Atoms count as bonded within 1.22 times the sum of their covalent radii plus 0.1 Å, and hollows of different stacking aren't told apart. Wavenumbers are with the slab held still, so by the reduced mass the stretch of a bond to one of its atoms is too low, by up to about half where that atom is much the lighter.", "search": "The learned potential PET-MAD relaxed 112 starts, which were made by docking it at random sites. It then tried 96 changes to the lowest. Another learned potential relaxed 144 more starts. DFT relaxed 5 of the proposed structures.", "known_errors": ["Against 9 binding energies of H, O and small molecules on Ru, Rh and Ir, derived from measurements, the mean absolute error was 0.33 eV (29% of the mean size) in rev-vdW-DF2, 0.49 (43%) in r²SCAN+rVV10, 0.33 (29%) in optB88-vdW and 0.29 (25%) in RPBE. In rev-vdW-DF2, all of them were too strong. RPBE's error is mostly that of NH₃ and two alkanes, which it binds too weakly or not at all. In rev-vdW-DF2, 7 differences between them of over 0.2 eV (0.61 on average) were 25% off, and 100% had the right sign. So rev-vdW-DF2 missed our pass mark (0.2 eV and 25%, with differences under 50% off and 85% right in sign). Trends between faces are barely tested. No measured case had a halogen, a precursor or a large ligand, or was on Mo or a compound.", "A random 75 early fragments were searched again, about three times as hard and from another seed. In rev-vdW-DF2 that found a state over 0.1 eV lower (3% of a mean formation energy) in 6 of them, by at most 0.8 eV. The larger ones among them had had about 50 to 65 starts on PET-MAD, where later ones have 112."], "adsorption_energy_eV": {"reaction": "CH3CHCHC(CH3)O(g) → CH3CHCHC(CH3)O*", "rev-vdW-DF2": -2.37, "r²SCAN+rVV10": -2.66, "optB88-vdW": -2.46, "RPBE": -1.19, "range": "1.47 eV, 68% of their mean size (0.29 eV without RPBE)", "signs": "agree"}, "formation_energy_eV": {"reaction": "5 CH4(g) + H2O(g) → CH3CHCHC(CH3)O* + 7 H2(g)", "rev-vdW-DF2": 3.03, "r²SCAN+rVV10": 3.42, "optB88-vdW": 2.85, "RPBE": 4.78, "range": "1.93 eV, 55% of their mean size (0.57 eV without RPBE)", "signs": "agree"}, "desorption": {"about": "Whole, by detailed balance with an ideal gas, assuming that every collision sticks with no barrier, on 15 sites a nm². It may react sooner. The adsorbate's atoms vibrate harmonically on a rigid slab, with imaginary modes and those under 50 cm⁻¹ raised to that, which understates the entropy of what is loosely bound.", "°C": [200, 300, 400], "rev-vdW-DF2_zero_point_change_on_adsorbing_eV": 0.02, "free_energy_of_adsorption_at_10_Pa_eV": {"rev-vdW-DF2": [-0.91, -0.61, -0.31], "r²SCAN+rVV10": [-1.2, -0.89, -0.6], "optB88-vdW": [-1.0, -0.7, -0.4], "RPBE": [0.28, 0.58, 0.87]}, "log10_rate_constant_per_s": {"rev-vdW-DF2": [-5.7, -1.4, 1.6], "r²SCAN+rVV10": [-8.8, -4.0, -0.6], "optB88-vdW": [-6.7, -2.2, 0.9], "RPBE": [6.9, 9.0, 10.4], "range": [15.7, 13.0, 11.0], "range_without_RPBE": [3.1, 2.6, 2.2]}}, "in_rev-vdW-DF2": {"bonded": "C to 1 Al (×2); O to 1 Al", "bonds_to_the_slab_Å": {"C5–Al(s)": [2.04], "C7–Al(s)": [2.21], "O14–Al(s)": [1.83]}, "own_bonds_Å": {"C1–C5": 1.54, "C5–C7": 1.52, "C7–C9": 1.41, "C9–C10": 1.5, "C9–O14": 1.3}, "bader_charge_e": -1.6, "bader_charges_e": {"C1": 0.02, "C5": -0.57, "C7": -0.42, "C9": 0.67, "C10": 0.01, "O14": -1.35}, "work_function_eV": {"clean": 4.06, "with_it": 3.71}, "largest_move_of_a_slab_atom_Å": 0.51, "wavenumbers_cm-1": "60 101 105 120 168 187 189 230 272 321 404 452 469 587 615 811 870 906 911 977 997 1028 1072 1096 1188 1259 1338 1345 1375 1401 1411 1428 1444 1473 2859 2901 2922 2970 2974 2985 2998 3038", "poses_and_their_eV_above_it_on_the_structures_mesh": [["C to 1 Al (×2); O to 1 Al", 0.0], ["C to 1 Al; O to 2 Al", 0.01], ["C to 1 Al; O to 1 Al", 0.01], ["C to 1 Al (×3); O to 1 Al", 0.02], ["C to 1 Al (×2); C to 2 Al; O to 2 Al", 0.1]], "structure_Å": "C1 0.00 0.00 2.97; H2 0.39 1.02 2.85; H3 0.86 -0.69 2.93; H4 -0.44 -0.07 3.98; C5 -1.04 -0.33 1.89; H6 -1.82 0.47 1.91; C7 -1.77 -1.63 2.17; H8 -2.71 -1.56 2.74; C9 -1.04 -2.81 2.42; C10 -1.61 -3.95 3.22; H11 -1.47 -4.90 2.67; H12 -1.05 -4.03 4.16; H13 -2.67 -3.81 3.45; O14 0.17 -2.97 1.98; Al(s) -0.28 -0.01 0.02; Al(s) -2.51 -2.26 0.18; Al(s) 0.80 -3.06 0.26"}, "run_times": ["a search for a fragment's poses with the learned potential PET-MAD (102 atoms): 751 s on 16 vCPUs (AMD EPYC).", "relaxations with a learned potential, and not DFT (102 atoms): 27 s on one shared H100.", "rev-vdW-DF2 relaxation of a slab, 6 runs (88 to 102 atoms): 45 to 276 s each on 16 vCPUs (AMD EPYC).", "rev-vdW-DF2 single point on a slab, with a search for lower electronic states, 4 runs (88 to 102 atoms): 29 to 243 s each on 16 vCPUs (AMD EPYC).", "r²SCAN+rVV10 single point on a slab, with a search for lower electronic states, 2 runs (88 to 102 atoms): 112 to 139 s each on 16 vCPUs (AMD EPYC).", "optB88-vdW single point on a slab, with a search for lower electronic states, 2 runs (88 to 102 atoms): 32 to 58 s each on 16 vCPUs (AMD EPYC).", "RPBE single point on a slab, with a search for lower electronic states, 2 runs (88 to 102 atoms): 34 to 39 s each on 16 vCPUs (AMD EPYC).", "rev-vdW-DF2 force constants of an adsorbate by finite differences in the DFT code, 3 runs (102 atoms): 760 to 812 s each on 16 vCPUs (AMD EPYC)."]}